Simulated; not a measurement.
{"formula": "Hf2InN", "space_group": "R-3m", "property": "relaxed structure and formation energy", "method": {"name": "r²SCAN", "program": "dft", "known_error": "On compounds other than oxides and halides in our tests, it missed measured formation enthalpies by 0.06 eV per atom and volumes by 1.6% on average. Its competing phases and elements may have used one too. Put on one zero, their energies agreed within 0.13 meV per atom in nine of ten, but about one magnetic run in fifty ended in another state."}, "notes": ["A learned potential took the relaxation's first steps, and DFT finished it. No distortion of lower symmetry was looked for, except any that an order of spins or orbitals brings, so the crystal may be unstable against one.", "The values with spin–orbit coupling rest on a further run, with no atom moved. All the others leave it out.", "The hull is built from a list of measured and predicted phases of these elements, in the same method. Most of those were relaxed by a learned potential and then loosely by DFT, which in a few left the potential's cell as it was.", "In our tests the cohesive energies of 22 transition metals missed by 0.4 eV per atom on average, and a compound carries its elements' errors in proportion.", "The states at the Fermi level are averaged over about 0.1 eV.", "The formation energy is relative to hcp Hf, tetragonal In and N₂ molecules."], "caution": "Some of these results are doubtful; see the notes after them.", "structure": {"cell": {"a": 3.226, "c": 22.306}, "sites": [["Hf", "6c", 0, 0, 0.2229], ["In", "3a", 0, 0, 0], ["N", "3b", 0, 0, 0.5]], "relaxed_in": "r²SCAN", "before_relaxation": {"source": "a calculated one from the Alexandria database", "space_group": "R-3m", "cell": {"a": 3.241, "c": 22.423}, "sites": [["Hf", "6c", 0, 0, 0.2225], ["In", "3a", 0, 0, 0], ["N", "3b", 0, 0, 0.5]]}}, "values": {"formation_energy_eV_per_atom": -1.093, "energy_above_hull_meV_per_atom": 43, "cohesive_energy_eV_per_atom": 6.07, "band_gap_eV": 0.0, "states_at_fermi_level_per_eV_per_atom": 0.35, "unenhanced_sommerfeld_coefficient_mJ_per_K2_per_mol_of_atoms": 0.82, "density_g_per_cm3": 12.04, "volume_Å3_per_atom": 16.75, "magnetic_order": "none", "formation_energy_with_spin_orbit_eV_per_atom": -1.097, "band_gap_with_spin_orbit_eV": 0.0, "states_at_fermi_level_with_spin_orbit_per_eV_per_atom": 0.35, "dimensions_of_bonding": 3, "is_polar": false, "nearest_neighbours_Å": {"Hf–N": 2.25, "Hf–In": 3.09}, "neighbours": {"Hf": "3 N at 2.25 Å, 3 In at 3.09 Å and 9 Hf (3 at 3.12 and 6 at 3.23 Å)", "In": "6 Hf at 3.09 Å and 6 In at 3.23 Å [cuboctahedron]", "N": "6 Hf at 2.25 Å [NHf₆ octahedron]"}, "lowest_mixture_of_other_formulas": [{"formula": "InHf4N3", "space_group": "P6_3/mmc", "share_of_atoms": 0.476, "formation_energy_eV_per_atom": -1.521, "structure_is_from": "OQMD"}, {"formula": "Hf3InN", "space_group": "Cmcm", "share_of_atoms": 0.357, "formation_energy_eV_per_atom": -0.962, "structure_is_by_analogy": true}, {"formula": "Hf2In5", "space_group": "P4/mbm", "share_of_atoms": 0.167, "formation_energy_eV_per_atom": -0.251, "structure_is_from": "the Materials Project"}], "energy_above_that_mixture_meV_per_atom": 17}, "notes_on_the_results": {"notes": ["Through its 3 N, Hf shares edges with 3 Hf, and corners with 9 Hf (Hf–N–Hf 92 to 180°). That count leaves out In.", "The crystal lies 43 meV per atom above another structure of this formula, one built by analogy with a form of Zr₂InN, in space group P6_3/mmc. That structure has a formation energy of −1.136 eV per atom and 16.7 Å³ per atom, and is listed with 8 atoms in its primitive cell. On its own mesh of k-points, that structure's gap is zero in r²SCAN.", "No lower state came from starting with parallel spins."]}, "run_times": {"relaxation_and_ground_state": ["The learned potential PET-MAD, first guess at the structure, which DFT may not use (4 atoms): 12 s on 4 vCPUs (AMD EPYC).", "r²SCAN single point, 4 runs (4 atoms): from 6 s (578 k-points, light settings) to 10 s (578 k-points, spin-polarised, light settings) on 4 vCPUs (AMD EPYC), summing to 32 s.", "r²SCAN relaxation (4 atoms, 722 k-points, 5 steps): 12 s on 4 vCPUs (AMD EPYC).", "r²SCAN relaxation (4 atoms, 3,267 k-points, 5 steps): 10 s on 16 vCPUs (AMD EPYC).", "r²SCAN single point with band energies (4 atoms, 722 k-points, bands at 319 k-points): 13 s on 4 vCPUs (AMD EPYC).", "r²SCAN single point with density of states (4 atoms, 2,700 k-points): 16 s on 4 vCPUs (AMD EPYC).", "r²SCAN+SOC single point with density of states (4 atoms, 2,700 k-points): 24 s on 16 vCPUs (AMD EPYC).", "Together these used 15 vCPU-minutes."]}}